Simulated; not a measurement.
{"formula": "Mn4GeSe8", "space_group": "F-43m", "property": "relaxed structure and formation energy", "method": {"name": "r²SCAN", "program": "dft", "known_error": "On magnetic metals in our tests, it missed measured formation enthalpies by 0.08 eV per atom and volumes by 2% on average. Its competing phases and elements may have used any of our builds. Put on one zero, their energies agreed within 0.13 meV per atom in nine of ten, but about one magnetic run in fifty ended in another state."}, "notes": ["A learned potential took the relaxation's first steps, and DFT finished it. No distortion of lower symmetry was looked for, except any that an order of spins or orbitals brings, so the crystal may be unstable against one.", "The hull is built from a list of measured and predicted phases of these elements, in the same method. Most of those were relaxed by a learned potential and then loosely by DFT, which in a few left the potential's cell as it was.", "In our tests the cohesive energies of 22 transition metals missed by 0.4 eV per atom on average, and a compound carries its elements' errors in proportion.", "The states at the Fermi level are averaged over about 0.1 eV.", "A label such as Se1 counts that element's sites, in the structure's order.", "Without a U, r²SCAN can turn an insulating sulfide or selenide with moments into a metal, as r²SCAN did GaV₄S₈ in our tests, though most such metals had no gap in HSE06 either.", "r²SCAN can give a metal moments that are too large, or that the real one lacks, and can choose the wrong order."], "structure": {"cell": {"a": 10.528}, "sites": [["Mn", "16e", 0.3841, 0.3841, 0.3841], ["Ge", "4a", 0, 0, 0], ["Se", "16e", 0.1359, 0.1359, 0.1359], ["Se", "16e", 0.6221, 0.6221, 0.6221]], "relaxed_in": "r²SCAN", "before_relaxation": {"source": "a guess, made by putting other elements into another crystal's structure, and relaxing or resizing it with learned potentials", "space_group": "F-43m", "cell": {"a": 10.566}, "sites": [["Mn", "16e", 0.3857, 0.3857, 0.3857], ["Ge", "4a", 0, 0, 0], ["Se", "16e", 0.1362, 0.1362, 0.1362], ["Se", "16e", 0.6224, 0.6224, 0.6224]]}}, "values": {"formation_energy_eV_per_atom": -0.624, "energy_above_hull_meV_per_atom": 50, "cohesive_energy_eV_per_atom": 3.47, "band_gap_eV": 0.0, "states_at_fermi_level_per_eV_per_atom": 0.35, "unenhanced_sommerfeld_coefficient_mJ_per_K2_per_mol_of_atoms": 0.82, "density_g_per_cm3": 5.26, "volume_Å3_per_atom": 22.44, "magnetic_order": "ferromagnetic", "kind_of_order_is_decided_in_this_method": true, "net_moment_μB_per_formula_unit": 15.06, "dimensions_of_bonding": 3, "is_polar": false, "nearest_neighbours_Å": {"Ge–Se": 2.48, "Mn–Se": 2.51}, "neighbours": {"Mn": "6 Se (3 at 2.51 and 3 at 2.63 Å) [MnSe₆ octahedron, angles 80 to 93°]", "Ge": "4 Se at 2.48 Å [GeSe₄ tetrahedron]", "Se1": "1 Ge at 2.48 Å and 3 Mn at 2.63 Å", "Se2": "3 Mn at 2.51 Å"}, "shortest_distances_of_other_pairs_Å": {"Mn–Mn": 3.45}, "lowest_mixture_of_other_formulas": [{"formula": "MnSe2", "space_group": "P-3m1", "share_of_atoms": 0.462, "formation_energy_eV_per_atom": -0.675, "structure_is_by_analogy": true}, {"formula": "MnSe", "space_group": "F-43m", "share_of_atoms": 0.308, "formation_energy_eV_per_atom": -0.94, "structure_is_from": "the Materials Project"}, {"formula": "GeSe2", "space_group": "P2_1/c", "share_of_atoms": 0.231, "formation_energy_eV_per_atom": -0.317, "structure_is_from": "the Materials Project"}], "energy_above_that_mixture_meV_per_atom": 50}, "notes_on_the_results": {"notes": ["Through its 6 Se, Mn shares edges with 6 Mn, and corners with 3 Ge. Through its 4 Se, Ge shares corners with 12 Mn.", "The formation energy is relative to antiferromagnetic δ-Mn (lower in r²SCAN than its usual form), diamond Ge and trigonal Se.", "The MnSe₂ in the mixture lies 46 meV per atom below a measured form, which is in space group Pa-3 (COD 1010097).", "The MnSe in the mixture lies 40 meV per atom below its usual form, which is in space group Fm-3m (COD 1541251).", "Another structure of this formula, one from Alexandria in space group R-3m, lies 7 meV per atom above the crystal.", "The relaxed crystal is itself among the listed phases, one built by analogy with a form of GeV₄Se₈."]}, "run_times": {"relaxation_and_ground_state": ["The learned potential PET-OMat, first guess at the structure, which DFT may not use (13 atoms): 10 s on 4 vCPUs (AMD EPYC).", "r²SCAN single point, 3 runs (13 atoms, spin-polarised): from 13 s (3×3×3 k-mesh) to 40 s (7×7×7 k-mesh) on 4 vCPUs (AMD EPYC), summing to 74 s.", "r²SCAN single point, 7 runs (spin-polarised): from 13 s (26 atoms, 108 k-points, light settings) to 48 s (26 atoms, 196 k-points) on 16 vCPUs (AMD EPYC), summing to 3.1 min.", "r²SCAN relaxation, 3 runs (spin-polarised): from 21 s (13 atoms, 5×5×5 k-mesh, 7 steps) to 72 s (26 atoms, 64 k-points, 7 steps) on 16 vCPUs (AMD EPYC), summing to 2.2 min.", "r²SCAN single point with band energies (13 atoms, 7×7×7 k-mesh, bands at 47 k-points, spin-polarised): 26 s on 16 vCPUs (AMD EPYC).", "Together these used 97 vCPU-minutes."]}}